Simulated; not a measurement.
{"property": "hyperfine couplings of a paramagnetic defect, as ESR and ENDOR would see them", "host": "crystalline InGaZnO₄, with Ga and Zn ordered in rows", "formula": "InGaZnO4", "defect": "Mg on a site of Zn next to an interstitial F", "symbol": "Mg_Zn–F_i", "charge": 0, "spin_S": "1/2", "method": "Every coupling is calculated by DFT, and not measured, in the plane-wave PAW program VASP 6.6.1 (a patched build), with the tensors as in Szász, Hornos, Marsman and Gali (Phys. Rev. B 88, 075202). Each is under its method's name: the screened hybrid HSE06; DD-PBE0, an unscreened hybrid with a share of 1/ε∞ = 0.247 of exact exchange (with ε∞ from r²SCAN in our DFT code); the meta-GGA r²SCAN; or the GGA PBEsol. With less exact exchange a trapped carrier tends to spread further. The cell has 168 sites, on r²SCAN's lattice from our DFT code, with the Γ point alone, a cutoff of 405 eV and the PAW files F, Ga_d_GW, In_d, Mg_pv, O and Zn_GW. The starting structure and the spin came from an earlier search over sites, shapes and spins, in r²SCAN and HSE06 in our DFT code. HSE06 relaxed it at that spin, aiming at forces under 0.05 eV/Å. Each method was then made self-consistent at that one structure and spin, from HSE06's orbitals. The contact term includes VASP's perturbative term for the core's polarisation at F and O, which VASP finds with a GGA's potential in every method. It leaves out the frozen core's polarisation at Ga, In, Mg and Zn. The calculation is scalar-relativistic, with no spin–orbit coupling, and so has no g shift and no orbital term. It has no vibrations either. Nuclear spins, moments and abundances are from EasySpin's table, after Stone (IAEA INDC(NDS)-0658 and 0650). For Zn the quadrupole moment is from Stone's later table (INDC(NDS)-0833).", "lab_check": "For nuclei other than transition-metal guests' own, the method passed its check against 73 measured couplings of 45 centres: HSE06's median error in a coupling's size was 7%, with 65 within 30%. DD-PBE0's was 7%, r²SCAN's 10% and PBEsol's 19%. HSE06's median error in 16 measured quadrupole couplings' sizes was 8%, and 58 of 71 centres had the point group of their source's model. Signs weren't checked, and many of the measured values were read from abstracts or from others' tables. Another 8 measured centres have no finished calculation.", "known_error": "In tests in HSE06 on a few centres, the largest coupling of the atom with the most spin changed by up to 7% in a cell twice as large (5 centres, in SiC, AlN, Si₃N₄ and HfO₂), by up to 3% with a higher cutoff and finer grids (9 centres), and by under 1% when relaxed further (10). In the first two of those tests, weaker couplings changed by up to 11% and 6%. All of those were at the Γ point. For five more centres in smaller cells of InGaZnO₄, In₂O₃ and ZnO, three of them at a mean-value point, the higher cutoff and finer grids changed none by over 4%. In narrower gaps the spin reaches further, and the errors are larger: for Se⁺ in Si, in PBEsol, 512 sites on a mesh changed the nearest Si's coupling by about 20%, and a weaker one by over a factor of two. Each PAW file was tested on a few small radicals or free ions, against all-electron X2C in PySCF in the same functional, with the coupling's operator by our own code. Each isotope below has VASP's error in a for the worst test with s-like spin, and for the worst with pure p or d spin, whose a comes from polarisation alone, where there was such a test. Those errors are percentages of the all-electron HSE06 value, and a positive one lies on the side away from zero. With p or d spin, much of r²SCAN's and PBEsol's difference from HSE06 in a is this error in the core's treatment, so b and the atoms' spins compare the functionals more fairly. The field gradients weren't tested in that way. Quadrupole couplings of B, Zn, Ga, Ge and In may be somewhat off. Searching 61 defects again, with three times the random moves, found a lower state at 7 of their 183 stable charges (4%).", "definitions": "Couplings are for H = S·A·I, with the state's whole spin S, and include the sign of the isotope's magnetic moment. The isotropic part a is the contact term. The axial part b is half of the dipolar principal value of largest size, so an axial tensor has a + 2b along its axis and a − b across it. At g = 2, 28.0 MHz splits a line by 1 mT. Vzz is the electric field gradient's principal value of largest size, and η is |Vxx − Vyy|/|Vzz|. In the methods other than HSE06, b and Vzz are from the principal values whose axes lie nearest to HSE06's. An atom's spin is the net spin, in electrons, of all the space that is nearer to it than to any other atom, so a vacancy's is shared among its neighbours. The parts by angular momentum are those within its PAW sphere, which misses much of a diffuse orbital and can take in some of a neighbour's. Places are in Å from the defect's middle. They and the axes are in the Cartesian frame of the primitive cell below. A small v is a vacancy.", "notes": ["The search met a lower state, at this charge or another, in which the host had rearranged further or another defect had formed. That state wasn't taken as a start."], "structure_in_HSE06": {"in_words": "One Mg lies on a 5-fold site of Zn, with 1 F at 1.88 Å and 5 O at 1.96 to 2.18 Å. One F lies between the sites, with 1 Ga at 1.85 Å, 1 Mg at 1.88 Å, 1 Zn at 2.18 Å and 3 O at 2.26 to 2.40 Å. Those two atoms are 1.88 Å apart. Of the host's other atoms, these have drawn apart: Ga–O from 1.89 to 2.75 Å.", "atoms_as_element_x_y_z_spin": ["Mg 0.88 -0.31 0.08 0.00", "F -0.88 0.31 -0.08 0.03", "Ga -2.68 -0.13 0.03 0.00", "O 2.58 -1.26 0.35 0.00", "O 1.03 1.70 0.38 0.00", "O 0.82 -0.39 -1.96 0.00", "O 0.94 -0.25 2.25 0.00", "Zn -0.81 2.48 -0.01 0.00", "O -0.59 -1.84 0.58 0.63", "O -2.74 1.73 0.27 0.00", "O -2.55 -0.36 -1.89 0.00", "O -2.52 -0.33 2.08 0.00", "O -0.86 2.51 -2.01 0.00", "O -0.86 -3.25 2.34 0.32"]}, "spin_on_all_atoms_by_element": {"HSE06": {"F": 0.03, "Ga": -0.01, "In": 0.0, "Mg": 0.0, "O": 0.98, "Zn": 0.0}, "DD-PBE0": {"F": 0.03, "Ga": -0.01, "In": 0.0, "Mg": 0.0, "O": 0.98, "Zn": 0.0}, "r²SCAN": {"F": 0.04, "Ga": -0.01, "In": 0.0, "Mg": 0.0, "O": 0.96, "Zn": 0.02}, "PBEsol": {"F": 0.04, "Ga": -0.01, "In": 0.0, "Mg": 0.0, "O": 0.93, "Zn": 0.03}}, "isotopes": {"¹⁹F": {"I": "1/2", "γ/2π_MHz/T": 40.078, "natural_abundance_percent": 100.0, "tests_on_radicals": {"with s-like spin": {"all_electron_a_in_HSE06_MHz": 999, "VASP's_error_percent": {"HSE06": -1, "r²SCAN": 7, "PBEsol": 0}}, "with pure p spin": {"all_electron_a_in_HSE06_MHz": 153, "VASP's_error_percent": {"HSE06": 32, "r²SCAN": 205, "PBEsol": 59}}, "VASP's_error_in_b_in_HSE06_percent": 1}}, "²⁵Mg": {"I": "5/2", "γ/2π_MHz/T": -2.608, "Q_barn": 0.199, "natural_abundance_percent": 10.0, "tests_on_radicals": {"with s-like spin": {"all_electron_a_in_HSE06_MHz": -177, "VASP's_error_percent": {"HSE06": 0, "r²SCAN": -6, "PBEsol": 0}}, "VASP's_error_in_b_in_HSE06_percent": 1}}, "¹⁷O": {"I": "5/2", "γ/2π_MHz/T": -5.774, "Q_barn": -0.0256, "natural_abundance_percent": 0.038, "tests_on_radicals": {"with s-like spin": {"all_electron_a_in_HSE06_MHz": -275, "VASP's_error_percent": {"HSE06": 3, "r²SCAN": 15, "PBEsol": 6}}, "with pure p spin": {"all_electron_a_in_HSE06_MHz": -58.8, "VASP's_error_percent": {"HSE06": 5, "r²SCAN": 69, "PBEsol": 19}}, "VASP's_error_in_b_in_HSE06_percent": 2}}, "⁶⁹Ga": {"I": "3/2", "γ/2π_MHz/T": 10.248, "Q_barn": 0.171, "natural_abundance_percent": 60.108, "tests_on_radicals": {"with s-like spin": {"all_electron_a_in_HSE06_MHz": 1783, "VASP's_error_percent": {"HSE06": -1, "r²SCAN": -3, "PBEsol": 0}}, "with pure p spin": {"all_electron_a_in_HSE06_MHz": -310, "VASP's_error_percent": {"HSE06": 22, "r²SCAN": 31, "PBEsol": 5}}, "VASP's_error_in_b_in_HSE06_percent": -2}}, "⁶⁷Zn": {"I": "5/2", "γ/2π_MHz/T": 2.669, "Q_barn": 0.122, "natural_abundance_percent": 4.1, "tests_on_radicals": {"with s-like spin": {"all_electron_a_in_HSE06_MHz": 577, "VASP's_error_percent": {"HSE06": -2, "r²SCAN": -1, "PBEsol": 0}}, "VASP's_error_in_b_in_HSE06_percent": 3}}, "¹¹⁵In": {"I": "9/2", "γ/2π_MHz/T": 9.386, "Q_barn": 0.77, "natural_abundance_percent": 95.71, "tests_on_radicals": {"with s-like spin": {"all_electron_a_in_HSE06_MHz": 3007, "VASP's_error_percent": {"HSE06": -3, "r²SCAN": 0, "PBEsol": 1}}, "with pure p spin": {"all_electron_a_in_HSE06_MHz": -489, "VASP's_error_percent": {"HSE06": -3, "r²SCAN": 2, "PBEsol": -2}}, "VASP's_error_in_b_in_HSE06_percent": 0}}}, "about_the_shells": "No symmetry was imposed on the runs. The approximate point group has those of the crystal's operations that keep the nearby atoms within 0.07 Å (0.2 Å in a flexible network, if its bonds match), and the main spins and their couplings within 15%, in HSE06 or on a mesh if one was run. Spins and tensors are averaged over it, since the supercell and its k-point often have less symmetry than the defect. Where they split like nuclei by more than that, the group found is too low. A shell is the nuclei of one element that lie about as far from the defect's middle and whose principal values match within about 5% of the largest, by symmetry or by chance. Its values are their mean, and its place, neighbours and axis are those of one of them. Only the defect's own atoms, those with the most spin and the most strongly coupled are given, and none that lies nearly as close to the defect's image in the next cell. The values are for one frozen structure, whose spin can be gathered on fewer atoms than ESR finds. A real centre that hops or tunnels between like distortions shows their average, and one on another of the host's sites may differ.", "approximate_point_group": "C1", "shells": [{"nucleus": "¹⁹F", "count": 1, "role": "the defect's own", "place_Å": "-0.88 0.31 -0.08", "from_the_nearest_atom_with_the_most_spin_Å": 2.26, "neighbours": "1 Ga at 1.85 Å and 1 Mg at 1.88 Å", "spin_on_each_atom": {"HSE06": 0.03, "DD-PBE0": 0.03, "r²SCAN": 0.035, "PBEsol": 0.041}, "spin_in_its_sphere_in_HSE06": {"s": 0.001, "p": 0.029}, "isotropic_a_MHz": {"HSE06": 66.8, "DD-PBE0": 66.7, "r²SCAN": 65.7, "PBEsol": 29.0}, "core's_part_of_a_in_HSE06_MHz": -43.9, "axial_b_MHz": {"HSE06": 66.1, "DD-PBE0": 66.0, "r²SCAN": 76.4, "PBEsol": 82.6}, "principal_values_in_HSE06_MHz": [199, 0.88, 0.55], "axis_of_b_in_HSE06": "-0.12 0.99 -0.12"}, {"nucleus": "²⁵Mg", "count": 1, "role": "the defect's own", "place_Å": "0.88 -0.31 0.08", "from_the_nearest_atom_with_the_most_spin_Å": 2.18, "neighbours": "1 F at 1.88 Å and 5 O at 1.96 to 2.18 Å", "spin_on_each_atom": {"HSE06": 0.002, "DD-PBE0": 0.002, "r²SCAN": 0.002, "PBEsol": 0.002}, "isotropic_a_MHz": {"HSE06": 0.91, "DD-PBE0": 0.89, "r²SCAN": 0.93, "PBEsol": 0.79}, "axial_b_MHz": {"HSE06": -0.41, "DD-PBE0": -0.41, "r²SCAN": -0.35, "PBEsol": -0.32}, "principal_values_in_HSE06_MHz": [1.32, 1.3, 0.09], "axis_of_b_in_HSE06": "0.65 0.74 -0.17", "quadrupole_coupling_eQVzz/h_MHz": {"HSE06": -10.9, "DD-PBE0": -10.8, "r²SCAN": -10.8, "PBEsol": -9.8}, "η_in_HSE06": 0.72}, {"nucleus": "¹⁷O", "count": 1, "role": "the one with the most spin in HSE06", "place_Å": "-0.59 -1.84 0.58", "neighbours": "1 Ga at 1.81 Å, 1 Zn at 2.08 Å and 1 Mg at 2.18 Å", "spin_on_each_atom": {"HSE06": 0.631, "DD-PBE0": 0.632, "r²SCAN": 0.576, "PBEsol": 0.509}, "spin_in_its_sphere_in_HSE06": {"s": 0.01, "p": 0.537}, "isotropic_a_MHz": {"HSE06": -44.8, "DD-PBE0": -43.5, "r²SCAN": -79.7, "PBEsol": -28.7}, "core's_part_of_a_in_HSE06_MHz": 87.2, "axial_b_MHz": {"HSE06": -101, "DD-PBE0": -101, "r²SCAN": -92.8, "PBEsol": -79.7}, "principal_values_in_HSE06_MHz": [-247, 56.6, 56.2], "axis_of_b_in_HSE06": "0.04 -0.60 0.80", "quadrupole_coupling_eQVzz/h_MHz": {"HSE06": -9.87, "DD-PBE0": -9.9, "r²SCAN": -8.52, "PBEsol": -6.93}, "η_in_HSE06": 0.55}, {"nucleus": "¹⁷O", "count": 1, "place_Å": "-0.86 -3.25 2.34", "from_the_nearest_atom_with_the_most_spin_Å": 2.27, "neighbours": "1 Ga at 1.88 Å and 2 Zn at 1.97 to 2.02 Å", "spin_on_each_atom": {"HSE06": 0.317, "DD-PBE0": 0.316, "r²SCAN": 0.322, "PBEsol": 0.322}, "spin_in_its_sphere_in_HSE06": {"s": 0.011, "p": 0.277}, "isotropic_a_MHz": {"HSE06": -75.0, "DD-PBE0": -74.6, "r²SCAN": -84.0, "PBEsol": -54.2}, "core's_part_of_a_in_HSE06_MHz": 45.2, "axial_b_MHz": {"HSE06": -52.9, "DD-PBE0": -52.9, "r²SCAN": -53.2, "PBEsol": -51.1}, "principal_values_in_HSE06_MHz": [-181, -22.3, -21.9], "axis_of_b_in_HSE06": "-0.07 -0.57 0.82", "quadrupole_coupling_eQVzz/h_MHz": {"HSE06": -4.31, "DD-PBE0": -4.31, "r²SCAN": -4.24, "PBEsol": -4.07}, "η_in_HSE06": 0.83}, {"nucleus": "⁶⁹Ga", "count": 1, "place_Å": "-0.81 -3.49 -0.13", "from_the_nearest_atom_with_the_most_spin_Å": 1.81, "neighbours": "4 O at 1.81 to 1.86 Å", "spin_on_each_atom": {"HSE06": -0.01, "DD-PBE0": -0.009, "r²SCAN": -0.008, "PBEsol": -0.005}, "spin_in_its_sphere_in_HSE06": {"s": -0.005, "p": -0.009, "d": 0.002}, "isotropic_a_MHz": {"HSE06": -81.1, "DD-PBE0": -80.6, "r²SCAN": -77.3, "PBEsol": -63.6}, "axial_b_MHz": {"HSE06": 0.48, "DD-PBE0": 0.49, "r²SCAN": 0.13, "PBEsol": 0.07}, "principal_values_in_HSE06_MHz": [-81.9, -81.2, -80.1], "axis_of_b_in_HSE06": "0.56 0.82 0.13", "quadrupole_coupling_eQVzz/h_MHz": {"HSE06": -12.2, "DD-PBE0": -12.2, "r²SCAN": -11.6, "PBEsol": -11.3}, "η_in_HSE06": 0.83}, {"nucleus": "⁶⁹Ga", "count": 1, "place_Å": "-2.49 -4.17 2.46", "from_the_nearest_atom_with_the_most_spin_Å": 3.55, "neighbours": "5 O at 1.88 to 2.12 Å", "spin_on_each_atom": {"HSE06": 0.001, "DD-PBE0": 0.001, "r²SCAN": 0.001, "PBEsol": 0.002}, "spin_in_its_sphere_in_HSE06": {"s": -0.002, "d": 0.003}, "isotropic_a_MHz": {"HSE06": -35.3, "DD-PBE0": -34.8, "r²SCAN": -40.6, "PBEsol": -30.3}, "axial_b_MHz": {"HSE06": 2.75, "DD-PBE0": 2.76, "r²SCAN": 2.75, "PBEsol": 2.99}, "principal_values_in_HSE06_MHz": [-38.7, -37.5, -29.8], "axis_of_b_in_HSE06": "0.97 0.22 0.13", "quadrupole_coupling_eQVzz/h_MHz": {"HSE06": -5.3, "DD-PBE0": -5.32, "r²SCAN": -4.99, "PBEsol": -4.38}, "η_in_HSE06": 0.94}, {"nucleus": "⁶⁷Zn", "count": 1, "place_Å": "-0.80 -1.24 2.56", "from_the_nearest_atom_with_the_most_spin_Å": 2.08, "neighbours": "5 O at 1.96 to 2.08 Å", "spin_on_each_atom": {"HSE06": 0.0, "DD-PBE0": 0.0, "r²SCAN": 0.009, "PBEsol": 0.017}, "spin_in_its_sphere_in_HSE06": {"s": -0.006, "p": -0.006, "d": 0.012}, "isotropic_a_MHz": {"HSE06": -24.6, "DD-PBE0": -24.5, "r²SCAN": -22.9, "PBEsol": -16.8}, "axial_b_MHz": {"HSE06": 1.32, "DD-PBE0": 1.32, "r²SCAN": 1.99, "PBEsol": 2.43}, "principal_values_in_HSE06_MHz": [-26.9, -25.0, -22.0], "axis_of_b_in_HSE06": "-0.22 -0.13 0.97", "quadrupole_coupling_eQVzz/h_MHz": {"HSE06": -10.9, "DD-PBE0": -11.0, "r²SCAN": -10.2, "PBEsol": -10.0}, "η_in_HSE06": 0.32}, {"nucleus": "¹¹⁵In", "count": 1, "place_Å": "-0.82 -3.17 5.49", "from_the_nearest_atom_with_the_most_spin_Å": 5.09, "neighbours": "6 O at 2.16 to 2.23 Å", "spin_on_each_atom": {"HSE06": -0.001, "DD-PBE0": -0.001, "r²SCAN": -0.001, "PBEsol": -0.001}, "isotropic_a_MHz": {"HSE06": -6.57, "DD-PBE0": -6.46, "r²SCAN": -7.49, "PBEsol": -7.01}, "axial_b_MHz": {"HSE06": -0.14, "DD-PBE0": -0.14, "r²SCAN": -0.17, "PBEsol": -0.17}, "principal_values_in_HSE06_MHz": [-6.85, -6.54, -6.32], "axis_of_b_in_HSE06": "0.69 0.29 0.66", "quadrupole_coupling_eQVzz/h_MHz": {"HSE06": 193, "DD-PBE0": 193, "r²SCAN": 184, "PBEsol": 188}, "η_in_HSE06": 0.49}], "agreement_between_methods": {"about": "Each is against HSE06. The overlap is 1 − Σ|s − s′|/Σ(|s| + |s′|) over all atoms, and is 1 where their spins are the same. The counts and the mean are over the shells above that have a principal value of 5 MHz or more in HSE06, and the mean is of the changes' sizes, in the principal value whose axis lies nearest to that of HSE06's largest. DD-PBE0 has nearly HSE06's share of exact exchange in this host, so their agreement is little test.", "DD-PBE0": {"overlap_of_the_atoms'_spins": 1.0, "shells_with_the_same_sign_of_a": "7 of 7", "same_strongest_shell": true, "mean_change_in_the_largest_principal_value_percent": 1}, "r²SCAN": {"overlap_of_the_atoms'_spins": 0.95, "shells_with_the_same_sign_of_a": "7 of 7", "same_strongest_shell": true, "mean_change_in_the_largest_principal_value_percent": 8}, "PBEsol": {"overlap_of_the_atoms'_spins": 0.88, "shells_with_the_same_sign_of_a": "7 of 7", "same_strongest_shell": false, "mean_change_in_the_largest_principal_value_percent": 15}}, "host_crystal": {"space_group": "P2/m", "primitive_cell_Å": ["6.6346 0.0248 0.0275", "-1.6479 2.8543 0.0000", "1.6985 0.9806 8.6074"], "supercell_matrix": [[-2, -3, 1], [0, 3, -1], [-1, -3, -1]], "nearest_image_Å": 13.2}, "run_times": ["a rough start in PBEsol or PBEsol+U, an HSE06 relaxation, and the couplings in HSE06 and then in the three other methods, in VASP (169 atoms): 7,349 s on 32 vCPUs (AMD EPYC)."]}